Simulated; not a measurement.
{"material": "Zr₃Au on N-terminated diamond(001)", "family": "contacts to diamond", "design": {"semiconductor": "diamond", "face": "(001)", "contact": "Zr3Au", "termination": "N"}, "name": "Zr₃Au on N-terminated diamond(001)", "semiconductor": "diamond", "semiconductor_face": "(001)", "contact": "Zr3Au", "contact_structure": "relaxed from COD 1510331", "contact_space_group": "Pm-3n", "spin": "none, so any magnetic order is left out", "terminating_element": "N", "segregated_element": null, "method": "Periodic cells of alternating semiconductor and contact, each with two interfaces and its own orientation of the contact, which takes the strain. The learned potential PET-MAD chose each cell's endings and arrangement. Our DFT code then relaxed all but the semiconductor's middle in r²SCAN (PAW, 480 eV). A barrier joins r²SCAN's Fermi level to the bulk's HSE06 band edges through the electrostatic potential in that middle, with spin–orbit coupling in the valence edge. It and the interface energy are means of the cell's two interfaces. The interface energy is against the bulk semiconductor and the strained contact, whose strain energy is the learned potential's, at the chemical potentials given, which are in the middle of any range that is left free, and against the pure element for any added atoms. That with no reservoir has each cell at the potentials that favour it least, of those that the two crystals allow. A relaxation has settled once its forces are under 0.12 eV/Å and the next step promises under 0.03 eV, or once they are under 0.35 eV/Å and two steps have gained under 0.03 eV.", "check_against_measurements": {"summary": "This method failed its comparison with measurements on such contacts. Against published hole barriers of 38 contacts on bare or terminated diamond, it was 0.62 eV off (root mean square), and 0.31 eV too high on average. The difference between two contacts or terminations was 0.66 eV off, which ties with the 0.67 eV of predicting none. Compounds and interface energies are unchecked. That comparison came before terminated faces were made to keep their order, and a rerun of most of those cases was no better. The calculated gap is 5.30 eV, against a measured 5.47 (as quoted by Baumann and Nemanich, Journal of Applied Physics 83, 2072, 1998). So these values are this method's, and aren't known to be a real contact's.", "properties": {}}, "notes": ["with one cell, the barrier is that of the arrangement found, and another search could give a different one", "every interface is clean and at 0 K; the search lets the outer 3 to 4 Å of each crystal mix, which for a reactive metal can take up most or all of the contact, as that may be only 11 Å thick", "the search is short and can miss the lowest arrangement, and the barriers have no image lowering or band bending", "the k-mesh is shifted to leave out the zone's centre, so states at a band's very edge aren't sampled; a negative barrier means that the Fermi level lies in the band, and its size is rough", "VASP supplied the band edges' small steps from the k-mesh to the true extrema, and the spin–orbit shift", "each face has one terminating atom for each of its outer atoms, and the search favoured arrangements that keep that layer on it under the contact"], "electron_barrier_eV": 3.77, "hole_barrier_eV": 1.52, "hse06_band_gap_eV": 5.3, "interface_energy_J_per_m2": 1.52, "interface_energy_with_no_reservoir_J_per_m2": 1.59, "values_are": "means over the cells", "cells_without_a_result": 0, "barrier_standard_error_eV": 0.17, "barrier_standard_error_is": "from the 0.17 eV by which such a contact's cells usually scatter", "chemical_potentials_against_the_elements_eV": {"C": 0.0, "Zr": -0.26, "Au": -0.77}, "cells": [{"contact_face": "(100)", "contact_strains_percent": [2.2, 2.2], "area_angstrom2": 31.7, "formula": "C100Au5N10Zr16", "electron_barrier_eV": 3.77, "hole_barrier_eV": 1.52, "interface_energy_J_per_m2": 1.52, "k_mesh": [6, 6, 1], "largest_force_eV_per_angstrom": 0.315, "relaxation_settled": true, "thickest_mixed_layer_angstrom": 0.0, "contact_atoms": 21, "contact_atoms_over_3.6_angstrom_from_the_semiconductors": 13, "structure_from_the_learned_potential": {"lattice_angstrom": [[2.518, 5.035, 0.0], [-5.035, 2.518, 0.0], [-2.531, -1.246, 33.886]], "species": ["Zr", "Au", "Zr", "Zr", "Zr", "N", "N", "N", "N", "N", "C", "C", "C", "C", "C", "C", "C", "C", "C", "C", "C", "C", "C", "C", "C", "C", "C", "C", "C", "C", "C", "C", "C", "C", "C", "C", "C", "C", "C", "C", "C", "C", "C", "C", "C", "C", "C", "C", "C", "C", "C", "C", "C", "C", "C", "C", "C", "C", "C", "C", "C", "C", "C", "C", "C", "C", "C", "C", "C", "C", "C", "C", "C", "C", "C", "C", "C", "C", "C", "C", "C", "C", "C", "C", "C", "C", "C", "C", "C", "C", "C", "C", "C", "C", "C", "C", "C", "C", "C", "C", "C", "C", "C", "C", "C", "C", "C", "C", "C", "C", "N", "N", "N", "N", "N", "Zr", "Zr", "Zr", "Au", "Zr", "Au", "Zr", "Zr", "Zr", "Au", "Zr", "Zr", "Zr", "Au", "Zr", "Zr"], "cartesian_positions_angstrom": [[-2.122, 2.7, -12.542], [0.474, 1.524, -11.27], [-2.102, 5.959, -10.768], [0.453, 4.684, -10.738], [-2.102, 2.736, -9.854], [-1.206, 4.536, -9.39], [1.272, 3.737, -8.871], [-1.246, 6.572, -8.805], [-1.251, 1.106, -8.794], [-3.695, 3.819, -8.782], [-1.213, 5.244, -8.148], [-3.764, 5.047, -8.043], [1.289, 4.957, -8.011], [-1.266, 2.304, -7.946], [-3.802, 2.628, -7.939], [-2.484, 5.06, -7.164], [0.002, 5.033, -7.151], [-0.01, 2.508, -7.131], [-0.007, 0.004, -7.064], [-2.51, 2.499, -7.062], [-0.018, 3.775, -6.258], [-2.485, 3.782, -6.245], [-2.511, 6.28, -6.228], [0.002, 1.262, -6.21], [-0.014, 6.274, -6.208], [-3.766, 3.778, -5.338], [-1.253, 3.779, -5.346], [1.257, 3.776, -5.349], [-1.26, 1.26, -5.334], [-1.263, 6.279, -5.329], [-3.777, 5.037, -4.452], [-3.771, 2.511, -4.449], [-1.263, 2.517, -4.45], [1.258, 5.037, -4.451], [-1.259, 5.028, -4.446], [0.0, 5.036, -3.561], [-2.518, 2.518, -3.561], [-2.518, 5.036, -3.561], [0.0, 0.0, -3.561], [0.0, 2.518, -3.561], [0.0, 6.294, -2.67], [-2.518, 3.777, -2.67], [-2.518, 6.294, -2.67], [0.0, 1.259, -2.67], [0.0, 3.777, -2.67], [1.259, 3.777, -1.78], [-1.259, 1.259, -1.78], [-1.259, 3.777, -1.78], [-1.259, 6.294, -1.78], [-3.777, 3.777, -1.78], [1.259, 5.036, -0.89], [-1.259, 2.518, -0.89], [-1.259, 5.036, -0.89], [-3.777, 2.518, -0.89], [1.259, 2.518, -0.89], [-2.518, 5.036, 0.0], [0.0, 0.0, 0.0], [0.0, 2.518, 0.0], [0.0, 5.036, 0.0], [-2.518, 2.518, 0.0], [-2.518, 6.294, 0.89], [0.0, 1.259, 0.89], [0.0, 3.777, 0.89], [-2.518, 1.259, 0.89], [-2.518, 3.777, 0.89], [-1.259, 3.777, 1.78], [-1.259, 6.294, 1.78], [-3.777, 3.777, 1.78], [1.259, 3.777, 1.78], [-1.259, 1.259, 1.78], [-1.259, 5.036, 2.67], [-3.777, 2.518, 2.67], [1.259, 2.518, 2.67], [1.259, 5.036, 2.67], [-1.259, 2.518, 2.67], [0.0, 2.518, 3.561], [0.0, 5.036, 3.561], [-2.518, 2.518, 3.561], [-2.518, 5.036, 3.561], [0.0, 0.0, 3.561], [-0.001, 1.26, 4.448], [-2.516, 1.259, 4.452], [-2.515, 6.296, 4.444], [-2.517, 3.776, 4.447], [0.008, 3.775, 4.449], [-3.777, 3.784, 5.333], [-1.262, 6.293, 5.335], [1.27, 3.776, 5.335], [-1.258, 1.258, 5.344], [-1.255, 3.776, 5.335], [-3.781, 5.031, 6.223], [-1.263, 5.036, 6.214], [-3.765, 2.526, 6.221], [1.27, 5.037, 6.228], [-1.256, 2.517, 6.239], [-0.002, 5.042, 7.091], [-2.528, 5.028, 7.1], [0.008, 2.519, 7.125], [-4.995, 2.54, 7.121], [-2.537, 2.515, 7.144], [-2.514, 6.297, 7.949], [-0.007, 3.795, 7.956], [-0.013, 6.284, 8.018], [-2.517, 3.777, 8.036], [0.02, 1.29, 8.053], [1.229, 3.89, 8.825], [-1.27, 6.085, 8.829], [-1.23, 3.703, 8.897], [-1.256, 1.275, 8.935], [-3.739, 3.989, 9.029], [1.329, 5.079, 9.669], [-1.251, 4.891, 9.678], [1.266, 2.8, 9.69], [-1.243, 2.484, 9.76], [-3.73, 3.282, 10.276], [-2.111, 6.516, 10.735], [-2.075, 3.431, 11.625], [0.4, 2.188, 11.643], [0.467, 5.304, 12.164], [-2.134, 6.483, 13.428], [-3.39, 3.995, 14.592], [-1.493, 1.517, 14.648], [-0.244, 4.004, 14.677], [-2.134, 6.526, 16.059], [0.386, 5.276, 17.389], [-2.129, 3.372, 17.391], [0.389, 2.112, 17.393], [-2.136, 6.528, 18.712], [-3.39, 4.002, 20.188], [-1.492, 1.527, 20.13], [-0.241, 4.018, 20.098]]}, "structure_relaxed_in_r2scan": {"lattice_angstrom": [[2.518, 5.035, 0.0], [-5.035, 2.518, 0.0], [-2.555, -1.24, 33.883]], "species": ["Zr", "Au", "Zr", "Zr", "Zr", "N", "N", "N", "N", "N", "C", "C", "C", "C", "C", "C", "C", "C", "C", "C", "C", "C", "C", "C", "C", "C", "C", "C", "C", "C", "C", "C", "C", "C", "C", "C", "C", "C", "C", "C", "C", "C", "C", "C", "C", "C", "C", "C", "C", "C", "C", "C", "C", "C", "C", "C", "C", "C", "C", "C", "C", "C", "C", "C", "C", "C", "C", "C", "C", "C", "C", "C", "C", "C", "C", "C", "C", "C", "C", "C", "C", "C", "C", "C", "C", "C", "C", "C", "C", "C", "C", "C", "C", "C", "C", "C", "C", "C", "C", "C", "C", "C", "C", "C", "C", "C", "C", "C", "C", "C", "N", "N", "N", "N", "N", "Zr", "Zr", "Zr", "Au", "Zr", "Au", "Zr", "Zr", "Zr", "Au", "Zr", "Zr", "Zr", "Au", "Zr", "Zr"], "cartesian_positions_angstrom": [[-2.033, 2.721, -12.565], [0.471, 1.487, -11.31], [-2.086, 5.909, -10.823], [0.477, 4.642, -10.721], [-2.13, 2.735, -9.87], [-1.241, 4.547, -9.421], [1.268, 3.757, -8.87], [-1.249, 6.561, -8.809], [-1.258, 1.124, -8.786], [-3.711, 3.81, -8.788], [-1.222, 5.249, -8.153], [-3.762, 5.047, -8.045], [1.282, 4.965, -8.017], [-1.278, 2.317, -7.95], [-3.815, 2.628, -7.947], [-2.493, 5.066, -7.164], [-0.012, 5.032, -7.152], [-0.016, 2.508, -7.137], [-0.014, 0.01, -7.071], [-2.516, 2.507, -7.067], [-0.026, 3.772, -6.261], [-2.494, 3.79, -6.241], [-2.508, 6.296, -6.229], [-0.001, 1.261, -6.213], [-0.011, 6.284, -6.215], [-3.774, 3.786, -5.337], [-1.258, 3.784, -5.341], [1.251, 3.777, -5.357], [-1.262, 1.263, -5.327], [-1.261, 6.285, -5.327], [-3.776, 5.043, -4.455], [-3.772, 2.519, -4.45], [-1.262, 2.522, -4.447], [1.259, 5.033, -4.452], [-1.259, 5.034, -4.445], [0.0, 5.036, -3.561], [-2.518, 2.518, -3.561], [-2.518, 5.036, -3.561], [0.0, 0.0, -3.561], [0.0, 2.518, -3.561], [0.0, 6.294, -2.67], [-2.518, 3.777, -2.67], [-2.518, 6.294, -2.67], [0.0, 1.259, -2.67], [0.0, 3.777, -2.67], [1.259, 3.777, -1.78], [-1.259, 1.259, -1.78], [-1.259, 3.777, -1.78], [-1.259, 6.294, -1.78], [-3.777, 3.777, -1.78], [1.259, 5.036, -0.89], [-1.259, 2.518, -0.89], [-1.259, 5.036, -0.89], [-3.777, 2.518, -0.89], [1.259, 2.518, -0.89], [-2.518, 5.036, 0.0], [0.0, 0.0, 0.0], [0.0, 2.518, 0.0], [0.0, 5.036, 0.0], [-2.518, 2.518, 0.0], [-2.518, 6.294, 0.89], [0.0, 1.259, 0.89], [0.0, 3.777, 0.89], [-2.518, 1.259, 0.89], [-2.518, 3.777, 0.89], [-1.259, 3.777, 1.78], [-1.259, 6.294, 1.78], [-3.777, 3.777, 1.78], [1.259, 3.777, 1.78], [-1.259, 1.259, 1.78], [-1.259, 5.036, 2.67], [-3.777, 2.518, 2.67], [1.259, 2.518, 2.67], [1.259, 5.036, 2.67], [-1.259, 2.518, 2.67], [0.0, 2.518, 3.561], [0.0, 5.036, 3.561], [-2.518, 2.518, 3.561], [-2.518, 5.036, 3.561], [0.0, 0.0, 3.561], [-0.001, 1.259, 4.446], [-2.515, 1.26, 4.451], [-2.513, 6.295, 4.448], [-2.52, 3.774, 4.448], [-0.002, 3.777, 4.452], [-3.779, 3.773, 5.332], [-1.258, 6.3, 5.336], [1.265, 3.777, 5.335], [-1.257, 1.257, 5.343], [-1.264, 3.778, 5.343], [-3.778, 5.025, 6.213], [-1.263, 5.043, 6.217], [-3.767, 2.526, 6.229], [1.268, 5.04, 6.231], [-1.268, 2.512, 6.238], [-0.002, 5.042, 7.1], [-2.53, 5.025, 7.103], [0.008, 2.515, 7.112], [-5.002, 2.533, 7.127], [-2.539, 2.516, 7.151], [-2.515, 6.287, 7.954], [-0.013, 3.785, 7.952], [-0.015, 6.288, 8.024], [-2.532, 3.774, 8.044], [0.02, 1.288, 8.05], [1.219, 3.888, 8.832], [-1.276, 6.09, 8.836], [-1.232, 3.704, 8.904], [-1.246, 1.273, 8.932], [-3.746, 3.989, 9.042], [1.325, 5.07, 9.672], [-1.259, 4.898, 9.674], [1.265, 2.786, 9.694], [-1.251, 2.497, 9.76], [-3.759, 3.286, 10.308], [-2.132, 6.51, 10.756], [-2.043, 3.383, 11.609], [0.428, 2.132, 11.709], [0.463, 5.264, 12.196], [-2.054, 6.505, 13.45], [-3.337, 3.981, 14.658], [-1.447, 1.474, 14.661], [-0.18, 3.979, 14.657], [-2.067, 6.481, 16.062], [0.453, 5.223, 17.384], [-2.083, 3.353, 17.384], [0.438, 2.091, 17.384], [-2.075, 6.486, 18.707], [-3.352, 3.99, 20.11], [-1.46, 1.481, 20.106], [-0.194, 3.986, 20.113]]}}], "notes_on_the_results": {"notes": ["the search could add or remove atoms at the chemical potentials given, as if from a reservoir, and the interface energy includes what that gained; had the two crystals been their only source, with pure elements left over, the same cells would give 1.59 J/m², or less if those elements reacted in turn"]}, "run_times": ["structure search with the learned potential PET-MAD (131 atoms): 987 s on 16 vCPUs (AMD EPYC).", "r²SCAN relaxation in our DFT code (131 atoms): 109 s on 16 vCPUs (AMD EPYC).", "r²SCAN single point in our DFT code (131 atoms): 335 s on 16 vCPUs (AMD EPYC)."]}